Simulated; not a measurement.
{"material": "amorphous La₀.₇Be₀.₃O₁.₃₅ on 4H-SiC", "family": "amorphous insulators on GaN and silicon carbide", "design": {"channel": "4H-SiC", "host": "La", "guest": "Be", "share": 0.3, "nitrogen": 0}, "what": "band alignment of amorphous La₀.₇Be₀.₃O₁.₃₅ on 4H-SiC(0001)", "method": "The line-up is the mean of 10 stacks in r²SCAN, and the insulator's edges are the median of 6 vibrating cells in dielectric-dependent PBE0. All were quenched with the learned potential PET-MAD. The channel's edges are HSE06's, with spin–orbit coupling. The code is our DFT code, but for the channel's lattice and spin–orbit shift and the permittivity, which are VASP's. The interfaces are abrupt, with no interlayer. A stack has a gap if r²SCAN gives it over 0.3 eV at its one k-point. The others are averaged in, and the barriers are unsound if they are the majority. The optical permittivity is from r²SCAN in VASP.", "check_against_measurements": {"summary": "Barriers for holes were compared with 18 photoemission values from three groups, mostly of simple oxides on GaN. A change of insulator within one group's values was 0.63 eV off, against 1.03 eV for predicting no change, but among the metal oxides alone it was hardly better than predicting no change. Barriers for electrons failed the same check (1.6 eV off, no better than no change), and oxynitrides, the interface's own dipole and the other properties are unchecked.", "properties": {"barrier for holes": {"bar": "missed, with an error in a change of 0.63 eV, where 0.5 was allowed and predicting no change gives 1.03", "least_change_taken_as_resolved": "0.65 eV"}}, "failed": {"barrier for electrons": "an error in a change of 1.63 eV, against a bar of 0.50 and 1.60 for predicting no change"}}, "known_limit": "Against 12 measured cases on GaN and SiC, ten of this method's conduction edges were within about 0.8 eV, as often high as low. MgO's was about 3 eV too low, and that of an oxide of Al and Ti 1.5 eV too high. So a change in the barrier for electrons between insulators was no better than predicting none.", "caveats": ["By our own rule, a cell is partly crystallised if its cations' strongest Bragg peak is over half a perfect crystal's. Glassy ones have 0.15 to 0.4 of it, and some lie between.", "The hybrid's gaps of these glasses can miss those of real films by about 2 eV either way. Silica's is 9.9 eV against a measured 8.9 (Afanas'ev and Stesmans, 2000), and MgO's barriers on GaN are 2.3 eV for holes and 0.1 for electrons, against a measured 1.2 and 2.8 (Supardan and colleagues, 2019)."], "percent_of_stacks_with_a_gap": 100.0, "channel_gap_ev": 3.137, "values": {"electron_barrier_ev": 0.758, "hole_barrier_ev": 1.776, "insulator_gap_ev": 5.672, "density_g_cm3": 5.687, "optical_permittivity": 3.991}, "standard_errors_of_sampling": {"electron_barrier_ev": 0.129, "hole_barrier_ev": 0.119, "insulator_gap_ev": 0.056, "density_g_cm3": 0.034, "optical_permittivity": 0.021}, "partly_crystallised_but_counted_with_the_rest": {"stacks": "0 of 10", "cells_of_the_glass": "0 of 6"}, "definitions": "The barrier for holes is the channel's valence edge less the insulator's, and that for electrons is the insulator's conduction edge less the channel's. By our own rule, the glass's valence edge passes over one filled level for every 20 anions, which in oxides usually puts it 0.2 to 0.7 eV under the highest, and with nitrogen can put it further. Its conduction edge passes over up to as many empty levels that are spread over fewer than ten atoms.", "run_times": ["r²SCAN and HSE06 on the channel's crystal in our DFT code (8 atoms): 8 s on 16 vCPUs (Intel Xeon).", "melt, quench and vibrations of the glass with PET-MAD, 6 runs (101 atoms): 2,463 to 2,629 s each on 4 vCPUs (AMD EPYC).", "r²SCAN relaxation of the glass in our DFT code, 6 runs (101 atoms): 337 to 591 s each on 16 vCPUs (AMD EPYC, Intel Xeon).", "levels of the glass in our DFT code, once with HSE06 and twice with dielectric-dependent PBE0, 6 runs (101 atoms): 236 to 787 s each on 16 vCPUs (AMD EPYC, Intel Xeon).", "melt and quench of the insulator on the channel with PET-MAD, 10 runs (274 atoms): 826 to 1,946 s each on 16 vCPUs (AMD EPYC, Intel Xeon).", "r²SCAN relaxation of the stack in our DFT code, 10 runs (370 atoms): 207 to 620 s each on 16 vCPUs (AMD EPYC, Intel Xeon)."]}